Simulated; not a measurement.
{"formula": "Ba3Se4I2", "space_group": "C2/c", "property": "effective masses", "method": {"name": "r²SCAN+rVV10 without spin–orbit coupling or phonons, as the bare bands' conductivity masses, averaged over each edge's carriers at 300 K", "program": "The DFT code and BoltzTraP2 26.3.1", "known_error": "In our tests against HSE06 with spin–orbit coupling, r²SCAN's mean masses were 8% off for the electrons of 12 semiconductors and 13% off for the holes of nine, which were mostly too light."}, "notes": ["A carrier's mass is the harmonic mean over directions.", "The distance to the next band is the least at one k-point, among the states within 0.1 eV of the edge.", "Spin–orbit coupling on its heavy atoms can change the masses markedly.", "Coordinates of k are in the reciprocal axes of the conventional cell.", "The remaining notes are on the crystal's structure and ground state.", "The gap in r²SCAN+rVV10 is typically 20 to 30% too narrow, by our tests."], "structure": {"cell": {"a": 15.176, "b": 10.429, "c": 8.385, "beta": 103.35}, "sites": [["Ba", "4e", 0, 0.1645, 0.25], ["Ba", "8f", 0.1727, 0.4041, 0.7436], ["Se", "8f", 0.0374, 0.3986, 0.9995], ["Se", "8f", 0.1968, 0.295, 0.3857], ["I", "8f", 0.1325, 0.0983, 0.928]], "relaxed_in": "r²SCAN+rVV10", "starting_structure": "a calculated one from the Open Quantum Materials Database"}, "values": {"electron_mass_mₑ": 0.94, "electron_masses_by_direction_mₑ": {"at 23° from [101]": 0.45, "along b": 1.1, "at 10° from [10−1]": 36}, "electron_density_of_states_mass_mₑ": 3.5, "effective_density_of_conduction_states_at_300_K_per_cm3": 1.6e+20, "conduction_bottom_at": "zone-boundary point k = (0.5, 0.5, −0.5)", "distance_to_the_next_conduction_band_eV": 0.12, "hole_mass_mₑ": 1.2, "hole_masses_by_direction_mₑ": {"at 15° from the normal to the ab plane": 0.56, "at 15° from a": 2.3, "along b": 3.6}, "hole_density_of_states_mass_mₑ": 1.5, "effective_density_of_valence_states_at_300_K_per_cm3": 4.5e+19, "valence_top_at": "Γ", "distance_to_the_next_valence_band_eV": 0.15}, "ground_state": {"method": "r²SCAN+rVV10", "program": "dft", "energy_above_hull_meV_per_atom": 0, "magnetic_order": "none"}, "run_times": {"this_property": ["r²SCAN+rVV10 single point with band energies, 6 runs (18 atoms, 18 k-points): from 17 s (bands at 27 k-points) to 72 s (bands at 320 k-points) on 16 vCPUs (AMD EPYC), summing to 5.5 min.", "BoltzTraP2, band interpolation and Boltzmann transport (18 atoms, 6 bands, 715 irreducible k-points): 14 s on 4 vCPUs (Intel Xeon).", "Together these used 89 vCPU-minutes."]}}